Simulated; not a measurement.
{"formula": "SrP", "space_group": "P-62m", "property": "relaxed structure and formation energy", "method": {"name": "r²SCAN+rVV10", "program": "dft", "known_error": "On compounds with a large volume per atom in our tests, it missed measured formation enthalpies by 0.06 eV per atom and volumes by 1.7% on average. Its competing phases and elements may have used any of our builds. Put on one zero, their energies agreed within 0.13 meV per atom in nine of ten, but about one magnetic run in fifty ended in another state."}, "notes": ["A learned potential took the relaxation's first steps, and DFT finished it. No distortion of lower symmetry was looked for, except any that an order of spins or orbitals brings, so the crystal may be unstable against one.", "The hull is built from a list of measured and predicted phases of these elements, in the same method. Most of those were relaxed by a learned potential and then loosely by DFT, which in a few left the potential's cell as it was.", "A label such as Sr1 counts that element's sites, in the structure's order.", "The formation energy is relative to fcc Sr (ferromagnetic in r²SCAN+rVV10, unlike the real metal; the moments lower that metal by about 8 meV per Sr atom) and black P (measured enthalpies usually start from red P or else from white P, which lies higher).", "Our list of phases has no other structure of this formula, so none was compared."], "caution": "Some of these results are doubtful; see the notes after them.", "structure": {"cell": {"a": 8.045, "c": 6.025}, "sites": [["Sr", "3f", 0.3049, 0, 0], ["Sr", "3g", 0.6399, 0, 0.5], ["P", "2e", 0, 0, 0.3133], ["P", "4h", "1/3", "2/3", 0.1919]], "relaxed_in": "r²SCAN+rVV10", "before_relaxation": {"source": "a measured one from the Crystallography Open Database", "space_group": "P-62m", "cell": {"a": 8.04, "c": 6.031}, "sites": [["Sr", "3f", 0.3, 0, 0], ["Sr", "3g", 0.636, 0, 0.5], ["P", "2e", 0, 0, 0.309], ["P", "4h", "1/3", "2/3", 0.191]]}}, "values": {"formation_energy_eV_per_atom": -1.258, "energy_above_hull_meV_per_atom": 0, "cohesive_energy_eV_per_atom": 4.0, "band_gap_eV": 0.73, "gap_is_direct": false, "least_direct_gap_eV": 1.4, "density_g_per_cm3": 3.5, "volume_Å3_per_atom": 28.14, "magnetic_order": "none", "dimensions_of_bonding": 3, "is_polar": false, "nearest_neighbours_Å": {"P–P": 2.25, "Sr–P": 3.03}, "neighbours": {"Sr1": "6 P (4 at 3.03 and 2 at 3.09 Å)", "Sr2": "6 P (2 at 3.11 and 4 at 3.18 Å)", "P1": "1 P at 2.25 Å and 6 Sr (3 at 3.09 and 3 at 3.11 Å)", "P2": "1 P at 2.31 Å and 6 Sr (3 at 3.03 and 3 at 3.18 Å)"}, "lowest_mixture_of_other_formulas": [{"formula": "Sr5P4", "space_group": "Cmce", "share_of_atoms": 0.562, "formation_energy_eV_per_atom": -1.302, "structure_is_by_analogy": true}, {"formula": "Sr3P4", "space_group": "Fdd2", "share_of_atoms": 0.438, "formation_energy_eV_per_atom": -1.16, "structure_is_from": "the Materials Project"}], "energy_above_that_mixture_meV_per_atom": -19}, "measured": ["Measured at an unlisted temperature: a = 8.040 Å and c = 6.031 Å (Iandelli and Franceschi, Journal of the Less-Common Metals 30, 211, 1973; COD 1537449). The relaxed volume is the same. In the measured cell, the relaxed fractional coordinates put every atom within 0.04 Å of its measured place.", "Measured: volume 28.14 Å³/atom (diffraction)."], "notes_on_the_results": {"notes": ["Through its 6 P, each Sr shares edges with 12 Sr, and corners with 6 Sr (Sr–P–Sr 164 to 167°).", "The relaxed crystal is itself among the listed phases, one from the Materials Project, and the Materials Project or the COD lists a sample in its space group.", "No moments survive from a start with parallel spins.", "The band gap is indirect, from Γ to A. The least direct gap lies at A.", "At its size, the gap in r²SCAN+rVV10 is typically 20 to 40% too narrow, by our tests, and can be under half the real one."]}, "run_times": {"relaxation_and_ground_state": ["r²SCAN+rVV10 single point, 2 runs (12 atoms): 13 s (150 k-points) and 17 s (36 k-points, spin-polarised) on 4 vCPUs (AMD EPYC).", "r²SCAN+rVV10 relaxation (12 atoms, 80 k-points, 5 steps): 9 s on 16 vCPUs (AMD EPYC).", "r²SCAN+rVV10 single point with band energies (12 atoms, 80 k-points, bands at 64 k-points): 14 s on 16 vCPUs (AMD EPYC).", "r²SCAN+rVV10 single point with band energies, 2 runs (12 atoms, 80 k-points): 16 s (bands at 11 k-points) and 20 s (bands at 23 k-points) on 4 vCPUs (AMD EPYC).", "Together these used 11 vCPU-minutes."]}}